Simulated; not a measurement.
{"formula": "Sc4Cu2ZnGa", "space_group": "R-3m", "property": "relaxed structure and formation energy", "method": {"name": "r²SCAN", "program": "dft", "known_error": "On alloys and other crystals with few anions or none in our tests, it missed measured formation enthalpies by 0.05 eV per atom and volumes by 1.5% on average. Its competing phases and elements may have used any of our builds. Put on one zero, their energies agreed within 0.13 meV per atom in nine of ten, but about one magnetic run in fifty ended in another state."}, "notes": ["A learned potential took the relaxation's first steps, and DFT finished it. No distortion of lower symmetry was looked for, except any that an order of spins or orbitals brings, so the crystal may be unstable against one.", "The hull is built from a list of measured and predicted phases of these elements, in the same method. Most of those were relaxed by a learned potential and then loosely by DFT, which in a few left the potential's cell as it was.", "In our tests the cohesive energies of 22 transition metals missed by 0.4 eV per atom on average, and a compound carries its elements' errors in proportion.", "The states at the Fermi level are averaged over about 0.1 eV.", "A label such as Sc1 counts that element's sites, in the structure's order.", "The formation energy is relative to hcp Sc (ferromagnetic in r²SCAN, unlike the real metal; the moments lower that metal by about 40 meV per Sc atom), fcc Cu, hcp Zn and α-Ga.", "Our list of phases has no other structure of this formula, so none was compared."], "structure": {"cell": {"a": 4.653, "c": 22.825}, "sites": [["Sc", "6c", 0, 0, 0.1245], ["Sc", "6c", 0, 0, 0.3745], ["Cu", "6c", 0, 0, 0.2518], ["Zn", "3a", 0, 0, 0], ["Ga", "3b", 0, 0, 0.5]], "relaxed_in": "r²SCAN", "before_relaxation": {"source": "a calculated one from the Alexandria database", "space_group": "R-3m", "cell": {"a": 4.683, "c": 22.976}, "sites": [["Sc", "6c", 0, 0, 0.1246], ["Sc", "6c", 0, 0, 0.3747], ["Cu", "6c", 0, 0, 0.2515], ["Zn", "3a", 0, 0, 0], ["Ga", "3b", 0, 0, 0.5]]}}, "values": {"formation_energy_eV_per_atom": -0.408, "energy_above_hull_meV_per_atom": 10, "cohesive_energy_eV_per_atom": 3.93, "band_gap_eV": 0.0, "states_at_fermi_level_per_eV_per_atom": 0.63, "unenhanced_sommerfeld_coefficient_mJ_per_K2_per_mol_of_atoms": 1.48, "density_g_per_cm3": 5.15, "volume_Å3_per_atom": 17.83, "magnetic_order": "none", "dimensions_of_bonding": 3, "is_polar": false, "nearest_neighbours_Å": {"Sc–Cu": 2.8, "Sc–Zn": 2.84, "Sc–Ga": 2.85}, "neighbours": {"Sc1": "1 Zn at 2.84 Å, 3 Ga at 2.85 Å, 4 Cu (3 at 2.86 and 1 at 2.91 Å) and 6 Sc (3 at 3.29 and 3 at 3.31 Å)", "Sc2": "4 Cu (1 at 2.80 and 3 at 2.84 Å), 3 Zn at 2.85 Å, 1 Ga at 2.86 Å and 6 Sc (3 at 3.28 and 3 at 3.29 Å)", "Cu": "8 Sc at 2.80 to 2.91 Å, 3 Zn at 3.27 Å and 3 Ga at 3.31 Å", "Zn": "8 Sc (2 at 2.84 and 6 at 2.85 Å) and 6 Cu at 3.27 Å", "Ga": "8 Sc (6 at 2.85 and 2 at 2.86 Å) and 6 Cu at 3.31 Å"}, "lowest_mixture_of_other_formulas": [{"formula": "ScCu", "space_group": "Pm-3m", "share_of_atoms": 0.417, "formation_energy_eV_per_atom": -0.27, "structure_is_from": "the Materials Project"}, {"formula": "ScZn", "space_group": "Pm-3m", "share_of_atoms": 0.25, "formation_energy_eV_per_atom": -0.407, "structure_is_from": "the Materials Project"}, {"formula": "Sc3Ga2", "space_group": "I4/mcm", "share_of_atoms": 0.208, "formation_energy_eV_per_atom": -0.643, "structure_is_from": "the Materials Project"}, {"formula": "ScCuGa", "space_group": "Imm2", "share_of_atoms": 0.125, "formation_energy_eV_per_atom": -0.561, "structure_is_from": "Alexandria"}], "energy_above_that_mixture_meV_per_atom": 10}, "notes_on_the_results": {"notes": ["No lower state came from starting with parallel or opposed spins."]}, "run_times": {"relaxation_and_ground_state": ["The learned potential PET-MAD, first guess at the structure, which DFT may not use (8 atoms): 19 s on 4 vCPUs (AMD EPYC).", "r²SCAN single point, 11 runs: from 8 s (8 atoms, 64 k-points, spin-polarised) to 25 s (16 atoms, 128 k-points, spin-polarised, light settings) on 4 vCPUs (AMD EPYC), summing to 2.9 min.", "r²SCAN relaxation (8 atoms, 256 k-points, 5 steps): 15 s on 4 vCPUs (AMD EPYC).", "r²SCAN single point with band energies (8 atoms, 338 k-points, bands at 154 k-points): 19 s on 4 vCPUs (AMD EPYC).", "Together these used 15 vCPU-minutes."]}}